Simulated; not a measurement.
{"formula": "C5H3CdN5O2", "space_group": "P2_1/c", "property": "orbital make-up of the electronic states", "method": {"name": "r²SCAN+rVV10, with Löwdin's projections of the states", "program": "our DFT code", "known_error": "In our tests on 61 crystals, our DFT code and VASP agreed within 0.05 eV on a centre and 1 point on a share nine times in ten, but another choice of orbitals often changes a share by 10 to 60% of itself, and typically moves a centre by 0.1 eV, or by 0.3 for an early metal's d and 0.7 for a metal's p."}, "notes": ["Our DFT code projects the states on free atoms' orbitals, made orthogonal by Löwdin's method, and our own script averages over energy, so counts and shares are approximate.", "A shell's centre is the mean energy of the middle 80% of its filled states, over all its element's atoms, and its marks are the means around their 10% and 90% points. Its count includes its share of the bonds, so a formally empty shell has one too.", "What a shell has below the lowest energy that is counted, as in the 2s bands of N, O and F, is left out, so its count can be short.", "In our tests against measurement (in arXiv:1505.05245 and arXiv:2007.11150), r²SCAN put the d states of Zn and Cd 1.6 to 3.2 eV too high.", "Energies are from the valence-band top, and states are counted down to −12 eV, or −17 for Cd 4d. A shell may have gaps between its marks, so its centre is a mean and needn't be a level. Weight in a distant band can pull a mark far out, and the centre too.", "The shares of the highest filled and the lowest empty state are means over any states that are degenerate with them. Those within 0.3 eV can differ, since a flatter band nearby can outweigh that state.", "The rest of the states lies in shells that aren't named, such as most elements' outer s, or in no orbital, as between the atoms. Most metals' empty p shells aren't projected on, so their neighbours' counts and shares take in part of that weight.", "The remaining notes are on the crystal's structure and ground state.", "r²SCAN makes azides too stable beside N₂. So an azide can seem stable though the real one would release energy by giving off N₂.", "The gap in r²SCAN+rVV10 is typically 20 to 30% too narrow, by our tests."], "structure": {"cell": {"a": 11.519, "b": 10.016, "c": 6.467, "beta": 99.39}, "sites": [["Cd", "4e", 0.0823, 0.1348, 0.1465], ["C", "4e", 0.1104, 0.6676, 0.7584], ["C", "4e", 0.235, 0.6237, 0.7553], ["C", "4e", 0.3302, 0.7091, 0.815], ["C", "4e", 0.3612, 0.0408, 0.1885], ["C", "4e", 0.4555, 0.5448, 0.7515], ["O", "4e", 0.0279, 0.5855, 0.6955], ["O", "4e", 0.097, 0.7166, 0.322], ["N", "4e", 0.1589, 0.194, 0.4897], ["N", "4e", 0.2079, 0.1083, 0.6017], ["N", "4e", 0.2514, 0, 0.19], ["N", "4e", 0.2556, 0.0256, 0.7053], ["N", "4e", 0.4406, 0.6699, 0.8135], ["H", "4e", 0.3149, 0.6891, 0.3602], ["H", "4e", 0.3744, 0.1419, 0.1368], ["H", "4e", 0.4547, 0.0118, 0.7481]], "relaxed_in": "r²SCAN+rVV10", "starting_structure": "a measured one from the Crystallography Open Database"}, "values": {"filled_shells": {"Cd 4d": {"electrons_per_atom": 10.0, "centre_eV": -6.58, "lower_mark_eV": -7.8, "upper_mark_eV": -4.9}, "C 2p": {"electrons_per_atom": 2.4, "centre_eV": -5.61, "lower_mark_eV": -9.7, "upper_mark_eV": -1.5}, "O 2p": {"electrons_per_atom": 4.8, "centre_eV": -3.68, "lower_mark_eV": -7.8, "upper_mark_eV": -1.3}, "N 2p": {"electrons_per_atom": 3.3, "centre_eV": -4.14, "lower_mark_eV": -7.9, "upper_mark_eV": -0.2}, "H 1s": {"electrons_per_atom": 0.7, "centre_eV": -6.16, "lower_mark_eV": -9.8, "upper_mark_eV": -3.3}}, "shares_within_0.3_eV_of_the_valence_band_top_percent": {"N 2p": 86, "O 2p": 5, "C 2p": 3, "Cd 4d": 3, "the rest": 3}, "shares_within_0.3_eV_of_the_conduction_band_bottom_percent": {"N 2p": 45, "C 2p": 43, "O 2p": 8, "the rest": 4}, "shares_of_the_highest_filled_state_percent": {"N 2p": 84, "O 2p": 7, "Cd 4d": 5, "C 2p": 2, "the rest": 2}, "shares_of_the_lowest_empty_state_percent": {"N 2p": 49, "C 2p": 40, "O 2p": 6, "the rest": 5}}, "ground_state": {"method": "r²SCAN+rVV10", "program": "our DFT code", "energy_above_hull_meV_per_atom": 284, "magnetic_order": "none"}, "run_times": {"this_property": ["Our DFT code, r²SCAN+rVV10 single point with density of states (64 atoms, 36 k-points, 270-point k-mesh for the density of states): 4.6 min on 16 vCPUs (AMD EPYC)."]}}